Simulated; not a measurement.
{"formula": "Cs2CaPaSe4", "space_group": "P2/m", "property": "altermagnetism and spin splitting", "method": {"name": "r²SCAN+rVV10", "program": "dft", "known_error": "Its classing of a given order agreed with a second analysis for all 137 antiferromagnets in our tests, so it is as sure as the calculated order and structure."}, "notes": ["These values belong to the calculated collinear order, which may well not be the real one, and another order would have others.", "The values leave out spin–orbit coupling.", "The remaining notes are on the crystal's structure and ground state.", "Few compounds of Pa have been made, so a missing competing phase is likelier than usual.", "A partly filled 5f shell has several states in r²SCAN, and a calculation can end in one that is up to 0.1 eV per atom above the lowest, with another gap and another ranking of the magnetic orders.", "The moments on protactinium are the spins alone, without the orbital moment, which opposes the spin and is usually as large or larger. The real moments on protactinium, and their order, may be quite different, or they may vanish.", "r²SCAN puts the filled 5f levels of protactinium too high and the empty ones too low, so the real gap may be much wider than r²SCAN's.", "With spin–orbit coupling a gap in r²SCAN+rVV10 is usually too narrow, so it needn't be nearer the real one than the gap without.", "r²SCAN+rVV10 can choose the wrong magnetic order, or give one to a crystal that really has none."], "values": {"is_altermagnet": false, "largest_spin_moment_within_a_sphere_μB": 0.98}, "structure": {"cell": {"a": 7.418, "b": 4.339, "c": 8.666, "beta": 106.77}, "sites": [["Cs", "1a", 0, 0, 0], ["Cs", "1e", 0.5, 0.5, 0], ["Ca", "1f", 0, 0.5, 0.5], ["Pa", "1g", 0.5, 0, 0.5], ["Se", "2m", 0.2424, 0, 0.6873], ["Se", "2n", 0.2796, 0.5, 0.3115]], "relaxed_in": "r²SCAN+rVV10", "starting_structure": "a calculated one from the Alexandria database"}, "ground_state": {"method": "r²SCAN+rVV10", "program": "dft", "energy_above_hull_meV_per_atom": 0, "magnetic_order": "antiferromagnetic"}, "notes_on_the_results": {"notes": ["In the calculated order, spins are opposed in all of the Pa–Pa pairs at 4.34 Å. The real crystal's pattern can be another.", "It isn't an altermagnet, since a translation takes one spin's atoms to the other's, which makes the two spins' bands the same at every k-point. None of the orders that were searched is one."]}}